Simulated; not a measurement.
{"formula": "SrAs3", "space_group": "C2/m", "property": "vacancy", "of": {"defect": "Sr vacancy", "charge": 0}, "method": {"name": "r²SCAN+rVV10 supercell, relaxed in a fixed cell", "program": "dft", "known_error": "In 25 pure metals the vacancy's energy was 0.3 eV from the measured one on average and up to 1.1 eV off; no alloy or metallic compound was checked, and of magnetic compounds only two oxides, whose O vacancies were 0.3 and 0.9 eV too high."}, "notes": ["It is in a supercell of 48 atoms that repeats every 9.6 Å.", "Its cell was run without spin, so no moment was looked for. The defect shifts the Fermi level of so small a cell, so the energy can lie 0.5 eV above a lone defect's.", "In the compound the chemical potential of Sr is at most its element's, and wherever it is lower, the vacancy costs less by as much."], "values": {"formation_energy_with_its_atom_put_in_its_element_eV": 3.89, "the_same_with_no_atom_moved_eV": 4.06, "element_as": "fcc Sr (space group Fm-3m, ferromagnetic in r²SCAN+rVV10, unlike the real metal; the moments lower that metal by about 8 meV per Sr atom)", "change_of_net_moment_muB": null}, "structure": {"cell": {"a": 9.61, "b": 7.674, "c": 5.88, "beta": 112.77}, "sites": [["Sr", "4i", 0.1634, 0, 0.3344], ["As", "4i", 0.4962, 0, 0.7873], ["As", "8j", 0.1387, 0.2324, 0.8059]], "relaxed_in": "r²SCAN+rVV10", "starting_structure": "a calculated one from the Materials Project"}, "ground_state": {"method": "r²SCAN+rVV10", "program": "dft", "energy_above_hull_meV_per_atom": 0, "magnetic_order": "none"}, "notes_on_the_results": {"notes": ["Relaxing moves the nearest atoms: 10 As by between 0.08 Å inwards and 0.05 Å outwards.", "A learned potential (PET-OMat) gave DFT its first guess. It also pushed the atoms around this vacancy to look for other minima, and the lowest that it reached in that way led DFT to a higher form. Also relaxed: the same site from a pushed guess, 0.21 eV higher (its largest move is As's 1.12 Å and its shortest new contact is As–As at 2.54 Å). That comparison is only on the relaxation's coarser k-points."]}, "run_times": {"this_property": ["The learned potential PET-OMat, relaxations of a supercell with a vacancy (47 atoms, 1 defect position): 18 s on 16 vCPUs (AMD EPYC).", "r²SCAN+rVV10 relaxation in a fixed cell, 3 runs (20 k-points, 5 steps): from 49 s to 75 s (both of those: 47 atoms) on 16 vCPUs (Intel Xeon), summing to 2.9 min.", "r²SCAN+rVV10 single point, 2 runs (8 atoms): 9 s (120 k-points) and 34 s (864 k-points) on 4 vCPUs.", "r²SCAN+rVV10 single point, 2 runs (47 atoms): 36 s (20 k-points) and 1.8 min (144 k-points) on 16 vCPUs.", "Together these used 92 vCPU-minutes.", "Its runs, timed or not, include those on the perfect crystal, but not any shared ones behind its element's energy."]}}